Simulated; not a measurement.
{"formula": "K3PaU2S6", "space_group": "C2/m", "property": "relaxed structure and formation energy", "method": {"name": "r²SCAN+rVV10", "program": "dft", "known_error": "On compounds of Pa to Cm in our tests, with or without rVV10, it missed over 50 measured formation enthalpies by 0.07 to 0.08 eV per atom and 147 volumes by 2.2% on average. Its competing phases and elements may have used any of our builds. Put on one zero, their energies agreed within 0.13 meV per atom in nine of ten, but about one magnetic run in fifty ended in another state."}, "notes": ["A learned potential took the relaxation's first steps, and DFT finished it. No distortion of lower symmetry was looked for, except any that an order of spins or orbitals brings, so the crystal may be unstable against one.", "The values with spin–orbit coupling rest on a further run, with no atom moved and the spins started along c. All the others leave it out. With Pa to Cm we haven't tested the coupling's effect on the formation energy against measurement, and it can differ much between functionals and between programs.", "The hull is built from a list of measured and predicted phases of these elements, in the same method. Most of those were relaxed by a learned potential and then loosely by DFT, which in a few left the potential's cell as it was.", "In our tests the cohesive energies of Th to Cm missed by up to 1 eV per atom.", "The states at the Fermi level are averaged over about 0.1 eV.", "A label such as K1 counts that element's sites, in the structure's order.", "The formation energy is relative to bcc K, tetragonal Pa, α-U and orthorhombic S₈.", "Our list of phases has no other structure of this formula, so none was compared.", "Few compounds of Pa have been made, so a missing competing phase is likelier than usual.", "A partly filled 5f shell has several states in r²SCAN, and a calculation can end in one that is up to 0.1 eV per atom above the lowest, with another gap and another ranking of the magnetic orders.", "The moments on protactinium and uranium are the spins alone, without the orbital moment, which opposes the spin and is usually as large or larger. The real moments on protactinium and uranium, and their order, may be quite different, or they may vanish.", "Protactinium and uranium have no stable isotopes, so this crystal is radioactive.", "r²SCAN puts the filled 5f levels of protactinium and uranium too high and the empty ones too low, which can close a gap.", "r²SCAN+rVV10 can give a metal moments that are too large, or that the real one lacks, and can choose the wrong order."], "structure": {"cell": {"a": 6.976, "b": 12.086, "c": 7.773, "beta": 107.42}, "sites": [["K", "2a", 0, 0, 0], ["K", "4g", 0, 0.3321, 0], ["Pa", "2d", 0, 0.5, 0.5], ["U", "4h", 0, 0.1665, 0.5], ["S", "4i", 0.2431, 0, 0.7124], ["S", "8j", 0.2346, 0.336, 0.712]], "relaxed_in": "r²SCAN+rVV10", "before_relaxation": {"source": "a calculated one from the Alexandria database", "space_group": "C2/m", "cell": {"a": 6.945, "b": 12.029, "c": 7.864, "beta": 107.12}, "sites": [["K", "2a", 0, 0, 0], ["K", "4g", 0, 0.3329, 0], ["Pa", "2d", 0, 0.5, 0.5], ["U", "4h", 0, 0.1667, 0.5], ["S", "4i", 0.2375, 0, 0.7069], ["S", "8j", 0.2347, 0.3343, 0.707]]}}, "values": {"formation_energy_eV_per_atom": -1.768, "energy_above_hull_meV_per_atom": 17, "cohesive_energy_eV_per_atom": 5.11, "band_gap_eV": 0.0, "states_at_fermi_level_per_eV_per_atom": 0.4, "unenhanced_sommerfeld_coefficient_mJ_per_K2_per_mol_of_atoms": 0.94, "density_g_per_cm3": 5.4, "volume_Å3_per_atom": 26.05, "magnetic_order": "antiferromagnetic", "kind_of_order_is_decided_in_this_method": true, "net_moment_μB_per_formula_unit": 0.0, "formation_energy_with_spin_orbit_eV_per_atom": -1.759, "band_gap_with_spin_orbit_eV": 0.0, "states_at_fermi_level_with_spin_orbit_per_eV_per_atom": 0.26, "dimensions_of_bonding": 3, "is_polar": false, "nearest_neighbours_Å": {"Pa–S": 2.78, "U–S": 2.82, "K–S": 3.14}, "neighbours": {"K1": "6 S (4 at 3.14 and 2 at 3.18 Å) [KS₆ octahedron, angles 78 to 102°]", "K2": "6 S (2 at 3.14, 2 at 3.15 and 2 at 3.18 Å) [KS₆ octahedron, angles 78 to 101°]", "Pa": "6 S at 2.78 Å [PaS₆ octahedron]", "U": "6 S at 2.82 Å [US₆ octahedron]", "S1": "1 Pa at 2.78 Å, 2 U at 2.82 Å and 3 K (2 at 3.15 and 1 at 3.18 Å)", "S2": "1 Pa at 2.78 Å, 2 U at 2.82 Å and 3 K (2 at 3.14 and 1 at 3.18 Å)"}, "lowest_mixture_of_other_formulas": [{"formula": "KUS2", "space_group": "R-3m", "share_of_atoms": 0.667, "formation_energy_eV_per_atom": -1.777, "structure_is_from": "Alexandria"}, {"formula": "K2PaS3", "space_group": "C2/m", "share_of_atoms": 0.167, "formation_energy_eV_per_atom": -1.804, "structure_is_from": "Alexandria"}, {"formula": "KPa2S3", "space_group": "P6_3/mmc", "share_of_atoms": 0.167, "formation_energy_eV_per_atom": -1.797, "structure_is_by_analogy": true}], "energy_above_that_mixture_meV_per_atom": 17}, "notes_on_the_results": {"notes": ["Through its 6 S, Pa shares edges with 6 U. Through its 6 S, U shares edges with 3 Pa and 3 U. That count leaves out K."]}, "run_times": {"relaxation_and_ground_state": ["The learned potential PET-OMat, first guess at the structure, which DFT may not use (12 atoms): 8 s on 4 vCPUs (AMD EPYC).", "r²SCAN+rVV10 single point (12 atoms, 40 k-points, spin-polarised): 2.3 min on 4 vCPUs (Intel Xeon).", "r²SCAN+rVV10 single point, 15 runs (spin-polarised): from 66 s to 7.1 min (both of those: 24 atoms, 80 k-points, light settings) on 16 vCPUs, summing to 46 min.", "r²SCAN+rVV10 relaxation (12 atoms, 180 k-points, spin-polarised, 6 steps): 8.7 min on 16 vCPUs (Intel Xeon).", "r²SCAN+rVV10 single point, 3 runs (light settings): from 16 s (12 atoms, 180 k-points) to 60 s (24 atoms, 90 k-points, spin-polarised) on 16 vCPUs, summing to 1.8 min.", "r²SCAN+rVV10 single point with band energies (24 atoms, 147 k-points, bands at 117 k-points, spin-polarised): 11 min on 16 vCPUs (Intel Xeon).", "r²SCAN+rVV10 single point with density of states (24 atoms, 45 k-points, 360-point k-mesh for the density of states, spin-polarised): 4.5 min on 16 vCPUs (Intel Xeon).", "r²SCAN+rVV10+SOC single point with density of states (24 atoms, 45 k-points, 360-point k-mesh for the density of states): 25 min on 16 vCPUs (Intel Xeon).", "Together these used 26 vCPU-hours."]}}